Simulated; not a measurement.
{"formula": "Cd2GeSiAs4", "space_group": "I-4", "property": "Raman spectrum", "method": {"name": "harmonic modes at Γ, from force constants by displacements in r²SCAN+rVV10, and Born charges and Raman tensors by perturbation theory in r²SCAN, with Placzek's formula for a powder's areas at 532 nm and 300 K, off resonance", "program": "The DFT code, with our own scripts for the modes, their symmetries and their areas", "known_error": "In our tests on 40 insulators, half of 110 measured Raman lines were met within 1.4%, and nine in ten within 7%."}, "notes": ["Strongest means of largest area. Widths aren't calculated, and a narrow line may stand taller.", "Only a few kinds of bond are examined in naming a mode's motion, so it may also stretch others."], "caution": "Some of these results are doubtful; see the notes after them.", "structure": {"cell": {"a": 5.927, "c": 11.061}, "sites": [["Cd", "2a", 0, 0, 0], ["Cd", "2c", 0, 0.5, 0.25], ["Ge", "2b", 0, 0, 0.5], ["Si", "2d", 0, 0.5, 0.75], ["As", "8g", 0.2158, 0.2557, 0.6278]], "relaxed_in": "r²SCAN+rVV10", "starting_structure": "a calculated one from the Open Quantum Materials Database"}, "values": {"lines_allowed_by_symmetry": 15, "strongest_line_cm-1": null, "strongest_line_percent_of_area": null, "strongest_line_efficiency_1e-9_per_cm_per_sr": null, "total_efficiency_1e-9_per_cm_per_sr": null, "lines": [{"frequency_cm-1": 46, "symmetry": "E", "area_percent_of_strongest": null, "kinetic_energy_and_motion": "Cd 62%, As 34%"}, {"frequency_cm-1": 72, "symmetry": "B", "area_percent_of_strongest": null, "kinetic_energy_and_motion": "Cd 60%, As 22%, Ge 18%"}, {"frequency_cm-1": 78, "symmetry": "B", "area_percent_of_strongest": null, "kinetic_energy_and_motion": "Cd 61%, As 26%"}, {"frequency_cm-1": 103, "symmetry": "E", "area_percent_of_strongest": null, "kinetic_energy_and_motion": "As 44%, Cd 27%, Ge 22%"}, {"frequency_cm-1": 169, "symmetry": "E", "area_percent_of_strongest": null, "kinetic_energy_and_motion": "Cd 41%, As 41%"}, {"frequency_cm-1": 185, "symmetry": "A", "area_percent_of_strongest": null, "kinetic_energy_and_motion": "As 100%"}, {"frequency_cm-1": 193, "symmetry": "A", "area_percent_of_strongest": null, "kinetic_energy_and_motion": "As 100%"}, {"frequency_cm-1": 197, "symmetry": "E", "area_percent_of_strongest": null, "kinetic_energy_and_motion": "As 67%, Cd 32%"}, {"frequency_cm-1": 199, "symmetry": "B", "area_percent_of_strongest": null, "kinetic_energy_and_motion": "As 65%, Cd 24%"}, {"frequency_cm-1": 208, "symmetry": "B", "area_percent_of_strongest": null, "kinetic_energy_and_motion": "As 72%, Cd 19%"}, {"frequency_cm-1": 216, "symmetry": "A", "area_percent_of_strongest": null, "kinetic_energy_and_motion": "As 100%"}, {"frequency_cm-1": 260, "symmetry": "E", "area_percent_of_strongest": null, "kinetic_energy_and_motion": "Ge 52%, As 47%; stretches Ge–As"}, {"frequency_cm-1": 261, "symmetry": "B", "area_percent_of_strongest": null, "kinetic_energy_and_motion": "Ge 50%, As 49%; stretches Ge–As"}, {"frequency_cm-1": 375, "symmetry": "B", "area_percent_of_strongest": null, "kinetic_energy_and_motion": "Si 81%, As 19%; stretches Si–As"}, {"frequency_cm-1": 381, "symmetry": "E", "area_percent_of_strongest": null, "kinetic_energy_and_motion": "Si 80%, As 19%; stretches Si–As"}], "optical_modes_by_where_symmetry_allows_them": {"Raman": "3A", "Raman and infrared": "6B + 6E"}, "mean_electronic_permittivity": 12.63}, "ground_state": {"method": "r²SCAN+rVV10", "program": "dft", "energy_above_hull_meV_per_atom": 0, "magnetic_order": "none"}, "notes_on_the_results": {"notes": ["In r²SCAN+rVV10 the least direct gap is only 0.65 eV, under our limit of 0.7 eV, below which a response of third order depends strongly on the gap, and may not be converged. So the lines' areas are unsettled, and nothing that rests on them counts as a value.", "Its lines under 50 cm⁻¹ aren't counted among the strongest, in the shares or in the efficiencies. They lie close to the laser's own line, and their areas go nearly as the inverse square of an unsure frequency. As calculated, and in percent of the strongest line above 50 cm⁻¹, the area is 18 at 46 cm⁻¹.", "By the unsettled areas, the line of largest area above 50 cm⁻¹, at 193 cm⁻¹ and of symmetry A, has an efficiency of 4211 × 10⁻⁹ per cm and steradian, and 25% of the area of all the transverse lines above 50 cm⁻¹. Together, they have 16944 × 10⁻⁹ per cm and steradian.", "In the vibration at 193 cm⁻¹, with the largest move of an atom taken as 0.1 Å, the first-order changes of length include +0.03 Å for Si–As (2.36 Å long), +0.07 Å for Ge–As (2.44 Å long) and −0.07 to −0.05 Å for Cd–As (2.63 to 2.64 Å long).", "For the three strongest lines above 50 cm⁻¹ by the unsettled areas, the sites with at least 15% of the kinetic energy are: As (100%) in the A line at 193 cm⁻¹; As (44%), Ge (22%) and Cd1 (18%) in the E line at 103 cm⁻¹; Ge (52%) and As (47%) in the E line at 260 cm⁻¹. An element's sites are numbered in the structure's order.", "With a least direct gap of only 0.65 eV in r²SCAN+rVV10, the Raman strengths are rough, and in our test a gap of 1.2 eV gave ZnO the wrong strongest line. They grow fast as a gap narrows, so any error in the gap shows in them, and a laser of 2.33 eV that is near the real gap, or above it, gives other strengths, by resonance.", "Polar modes are given at their transverse frequencies, with only the Raman area that is scattered within about 15 cm⁻¹ of those. Their longitudinal and oblique waves scatter at other frequencies, up to 389 cm⁻¹, and are left out of the lines, the total and the shares.", "A separate calculation of its harmonic spectrum, by frozen waves, found no imaginary mode at its own wavevectors.", "The remaining notes are on the crystal's structure and ground state.", "At its size, the gap in r²SCAN+rVV10 is typically 20 to 40% too narrow, by our tests, and can be under half the real one."]}, "run_times": {"this_property": ["r²SCAN+rVV10 finite-difference Γ-point phonons with their ground state (8 atoms, 200 k-points): 1.9 min on 16 vCPUs (AMD EPYC).", "r²SCAN DFPT permittivity and Born charges with their ground state (8 atoms, 200 k-points, further k-points of its own for the field's response): 1.8 min on 16 vCPUs (AMD EPYC).", "r²SCAN DFPT Raman tensors and χ⁽²⁾ with their ground state (8 atoms, 4×4×4 k-mesh, 9×9×9 k-mesh for the density and further k-points of its own for the field's response): 17 min on 16 vCPUs (AMD EPYC).", "Together these used 5.6 vCPU-hours."]}}